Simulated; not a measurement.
{"formula": "Gd2OS2", "space_group": "P2_1/c", "property": "magnetic ordering temperature, exchange couplings and magnons", "method": {"name": "r²SCAN fit to collinear orders' energies, with a classical Monte Carlo", "program": "The DFT code and UppASD 6.0.2", "known_error": "Our tests had too few crystals with such spins to give its error."}, "notes": ["These values belong to the calculated collinear order, which may well not be the real one, and another order would have others.", "The couplings are from the energies of collinear orders, with the relaxed crystal held. 29 runs were made, in cells of up to 40 atoms. The k-meshes have 12 to 24 points.", "The model leaves out anisotropy, which can hold a collinear order against a small gain.", "The Curie–Weiss temperature is much rougher than an ordering temperature, and can have the wrong sign where couplings compete.", "A coupling's neighbours are the number of such pairs that an atom of its first site has, on average.", "With the same couplings, quantum spins S would have mean-field and Curie–Weiss temperatures (S + 1)/S times as large as these classical ones.", "The model leaves out the spins' dipolar energy, which matters where they order at a few kelvin.", "An element's sites are numbered as they come in the structure.", "The remaining notes are on the crystal's structure and ground state.", "The gap in r²SCAN is typically 20 to 30% too narrow, by our tests.", "r²SCAN can choose the wrong magnetic order, or give one to a crystal that really has none."], "caution": "Some of these results are doubtful; see the notes after them.", "structure": {"cell": {"a": 8.356, "b": 6.999, "c": 6.928, "beta": 99.21}, "sites": [["Gd", "4e", 0.0777, 0.1406, 0.3178], ["Gd", "4e", 0.3619, 0.5545, 0.2492], ["O", "4e", 0.117, 0.0871, 0.6492], ["S", "4e", 0.1784, 0.6384, 0.5704], ["S", "4e", 0.4227, 0.2237, 0.47]], "relaxed_in": "r²SCAN", "starting_structure": "a measured one from the Crystallography Open Database"}, "values": {"neel_temperature_K": null, "mean_field_temperature_K": null, "curie_weiss_temperature_K": -18, "model_keeps_the_order": false, "magnon_bandwidth_meV": null, "mean_spins_with_what_they_induce_μB": {"Gd1": 7.0, "Gd2": 7.0}, "chief_couplings": [{"pair": "Gd1–Gd1", "distance_Å": 3.6, "neighbours": 1, "spins": "opposed", "J_meV": -1.01}, {"pair": "Gd1–Gd1", "distance_Å": 3.79, "neighbours": 2, "spins": "parallel", "J_meV": -1.05}, {"pair": "Gd1–Gd1", "distance_Å": 3.79, "neighbours": 2, "spins": "opposed", "J_meV": -0.41}, {"pair": "Gd1–Gd2", "distance_Å": 3.68, "neighbours": 1, "spins": "opposed", "J_meV": -1.02}, {"pair": "Gd1–Gd2", "distance_Å": 3.76, "neighbours": 1, "spins": "parallel", "J_meV": -0.26}, {"pair": "Gd1–Gd2", "distance_Å": 3.82, "neighbours": 1, "spins": "opposed", "J_meV": -0.8}, {"pair": "Gd1–Gd2", "distance_Å": 4.8, "neighbours": 1, "spins": "opposed", "J_meV": 0.12}, {"pair": "Gd1–Gd2", "distance_Å": 4.82, "neighbours": 1, "spins": "parallel", "J_meV": 0.09}, {"pair": "Gd1–Gd2", "distance_Å": 5.1, "neighbours": 1, "spins": "parallel", "J_meV": 0.09}, {"pair": "Gd1–Gd2", "distance_Å": 5.53, "neighbours": 1, "spins": "parallel", "J_meV": -0.26}, {"pair": "Gd1–Gd2", "distance_Å": 5.57, "neighbours": 1, "spins": "opposed", "J_meV": -0.27}, {"pair": "Gd2–Gd2", "distance_Å": 3.93, "neighbours": 1, "spins": "parallel", "J_meV": -0.1}, {"pair": "Gd2–Gd2", "distance_Å": 4.19, "neighbours": 2, "spins": "opposed", "J_meV": -0.06}, {"pair": "Gd2–Gd2", "distance_Å": 4.52, "neighbours": 1, "spins": "parallel", "J_meV": 0.28}, {"pair": "Gd2–Gd2", "distance_Å": 5.49, "neighbours": 2, "spins": "opposed", "J_meV": -0.42}]}, "ground_state": {"method": "r²SCAN", "program": "dft", "energy_above_hull_meV_per_atom": 4, "magnetic_order": "antiferromagnetic", "kind_of_order_is_decided_in_this_method": false}, "notes_on_the_results": {"notes": ["They are fitted to E = −Σ J e·e over pairs of unit vectors, so a positive J favours parallel spins. There are 18 couplings, out to 5.6 Å, which take in those of longer bonds. Of the couplings, 3 are too small to tell from none, and taken as none. The fit misses the energies by 0.03 meV per spin, where those energies span 3.4 meV per spin.", "All of one atom's couplings add up to: Gd1 +1.37, Gd2 +2.77 meV. In such a sum each counts as positive where it favours this order. In the model, parallel spins lie 3.4 meV per spin above this order, with the structure held.", "Cooled in UppASD, the model ends in a spiral or canted state, 0.36 meV per spin below this order. That gain is 25.7% of the cooled state's energy. In that state the Gd1–Gd2 pairs at 3.68 Å that are opposed in this order have a mean cosine of −0.33, and the Gd1–Gd1 pairs at 3.79 Å that are parallel in this order have a mean cosine of −0.50.", "In a classical Monte Carlo (UppASD) the cooled state orders at 5.0 K, against 11 K in mean field. Since that state isn't the collinear order that was calculated, neither of its temperatures is given as a value.", "The remaining notes are on the crystal's structure and ground state.", "The magnetic order is undecided, since the lowest states are too close to rank with confidence."]}, "run_times": {"this_property": ["r²SCAN single point, 22 runs (spin-polarised): from 13 s (40 atoms, 12 k-points) to 27 s (40 atoms, 18 k-points) on 16 vCPUs (AMD EPYC), summing to 6.8 min.", "r²SCAN single point, 7 runs (20 atoms, 24 k-points, spin-polarised): 34 to 53 s each on 4 vCPUs (AMD EPYC), summing to 5.2 min.", "UppASD, classical Heisenberg Monte Carlo temperature scan with the model's ground state (16 spins and 108 couplings per cell, supercells of some thousands of spins): 47 s on 16 vCPUs (AMD EPYC).", "Together these used 2.4 vCPU-hours."]}}